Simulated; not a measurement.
{"formula": "Cr3Al", "space_group": "Fm-3m", "property": "orbital make-up of the electronic states", "method": {"name": "r²SCAN, with Löwdin's projections of the states", "program": "our DFT code", "known_error": "In our tests on 61 crystals, our DFT code and VASP agreed within 0.05 eV on a centre and 1 point on a share nine times in ten, but another choice of orbitals often changes a share by 10 to 60% of itself, and typically moves a centre by 0.1 eV, or by 0.3 for an early metal's d and 0.7 for a metal's p."}, "notes": ["Our DFT code projects the states on free atoms' orbitals, made orthogonal by Löwdin's method, and our own script averages over energy, so counts and shares are approximate.", "A shell's centre is the mean energy of the middle 80% of its filled states, over all its element's atoms, and its marks are the means around their 10% and 90% points. Its count includes its share of the bonds, so a formally empty shell has one too.", "Energies are from the valence-band top, and states are counted down to −17 eV. A shell may have gaps between its marks, so its centre is a mean and needn't be a level. Weight in a distant band can pull a mark far out, and the centre too.", "The shares of the highest filled and the lowest empty state are means over any states that are degenerate with them. Those within 0.3 eV can differ, since a flatter band nearby can outweigh that state.", "The rest of the states lies in shells that aren't named, such as most elements' outer s, or in no orbital, as between the atoms. Most metals' empty p shells aren't projected on, so their neighbours' counts and shares take in part of that weight.", "The remaining notes are on the crystal's structure and ground state.", "r²SCAN puts the magnetic metals Cr, Fe and Co too low in energy beside many of their compounds, so one that has been made can seem unstable, most of all where that element is among its competing phases.", "r²SCAN can choose the wrong magnetic order, or give one to a crystal that really has none."], "caution": "The crystal's structure or ground state is in some doubt; see the notes after the results.", "values": {"filled_shells": {"Cr 3d": {"electrons_per_atom": 5.1, "centre_eV": -2.33, "lower_mark_eV": -4.0, "upper_mark_eV": -1.1}, "Al 3p": {"electrons_per_atom": 2.5, "centre_eV": -3.19, "lower_mark_eV": -5.6, "upper_mark_eV": -1.1}}, "shares_within_0.3_eV_of_the_valence_band_top_percent": {"Cr 3d": 73, "Al 3p": 10, "the rest": 18}, "shares_within_0.3_eV_of_the_conduction_band_bottom_percent": {"Cr 3d": 93, "Al 3p": 2, "the rest": 5}, "shares_of_the_highest_filled_state_percent": {"Cr 3d": 83, "the rest": 17}, "shares_of_the_lowest_empty_state_percent": {"Cr 3d": 99, "the rest": 1}, "other_spins_edge_below_the_valence_band_top_eV": 0.06, "other_spins_edge_above_the_conduction_band_bottom_eV": 0.19, "top_and_bottom_have_opposite_spins": true}, "structure": {"cell": {"a": 6.003}, "sites": [["Cr", "4a", 0, 0, 0], ["Cr", "8c", 0.25, 0.25, 0.25], ["Al", "4b", 0.5, 0.5, 0.5]], "relaxed_in": "r²SCAN", "starting_structure": "a calculated one from the Open Quantum Materials Database"}, "ground_state": {"method": "r²SCAN", "program": "our DFT code", "energy_above_hull_meV_per_atom": 23, "magnetic_order": "ferrimagnetic"}, "notes_on_the_results": {"notes": ["The remaining notes are on the crystal's structure and ground state.", "Calculated moments can open a gap as narrow as this crystal's in one that is really a metal, as r²SCAN's do in TaSe₂, though a real gap may also be wider."]}, "run_times": {"this_property": ["Our DFT code, r²SCAN single point with density of states (4 atoms, 9×9×9 k-mesh, 16×16×16 k-mesh for the density of states, spin-polarised): 40 s on 4 vCPUs (Intel Xeon)."]}}